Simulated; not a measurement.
{"material": "I4₁md NbAs(001) on Pm-3m Ni₃Si(100)", "family": "joints between two conductors", "design": {"substrate": "Ni3Si", "film": "NbAs", "fit": 1}, "method": "One abrupt interface between two stoichiometric slabs in vacuum, at 0 K, with the film strained to the substrate. Indices are on the axes of each space group's standard setting. Each crystal was relaxed beforehand in r²SCAN+rVV10 in VASP. The learned potential PET-MAD ranked its faces and endings, and with D3 chose the arrangement, and but for magnetic metals and some other magnets set the film's thinning and inner displacements and each slab's far face, which DFT holds as they are. On earlier builds of our DFT code (PAW, 480 eV, dipole correction), r²SCAN+rVV10 first relaxed up to 6 Å on each side of the interface, and the same atoms of each slab alone, for up to three pairs of endings. The reported pair is the one that then had the highest work of separation less the cost of its two cuts, which is the potential's less what the bare slabs gain in DFT. The (001) of NbAs is cut with its metal outermost. Wherever its bare slab's outer plane isn't yet wholly of As, the method starts that slab again with its outer bilayer slid and turned over, so that each Nb lies over an atom of As in the next bilayer, and each As over one of Nb. The film is then joined to the substrate again. PET-MAD, with D3, tries 48 placings of the two relaxed slabs as rigid bodies, and r²SCAN+rVV10 relaxes the best. That cell ends 0.91 J/m² below the first, so it's reported, and its positions from the learned potential are that placing's. In the reported joined cell, NbAs's outer plane is wholly of As. The other bare slab is the search's own, and may not be its lowest.", "check_against_measurements": {"summary": "The works were compared with published values for 30 pairs. The 6 pairs of solid elements, whose values rest on estimated surface energies, were 0.27 J/m² off (root mean square), but the 24 of a metal on a carbide, nitride or boride, mostly measured as liquid drops and then raised by 28% (the median by which the solid metals' calculated surface energies exceed their liquids' measured surface tensions), were 1.3 J/m² too high on average, and their differences hardly beat predicting none (1.15 against 1.26 J/m²). The work functions of 41 faces, nearly all of elements, were 0.31 eV off, and 0.11 eV too low on average. Works between other compounds, and the distance, are unchecked. About a fifth of the library was added after this comparison: most of its magnets, ordered alloys and semimetals, every crystal of over 24 atoms, and those with Pr, Nd or a noble gas.", "properties": {"work of separation": {"bar": "missed, with an error in a change of 1.18 J/m², against a bar of 0.45 and 1.44 for predicting no change", "least_change_taken_as_resolved": "1.45 J/m²"}, "contact potential": {"bar": "missed, with an error in a change of 0.41 eV, against a bar of 0.30 and 0.82 for predicting no change", "least_change_taken_as_resolved": "0.45 eV"}}}, "warnings": ["Nothing tests how far the two crystals would react in time, or whether this interface could be grown. Other faces, endings or oxygen contents can give very different values."], "caution": "Some of these results are doubtful; see the notes after them.", "substrate": {"formula": "Ni3Si", "space_group": "Pm-3m", "lattice_lengths_A": [3.458, 3.458, 3.458], "face": "(100)", "cells_in_the_ending": 1, "outer_planes_before_relaxing": "Ni₂, NiSi at 1.7 Å", "on_the_relaxed_bare_face": "each element's outermost atom lies at a depth of 0.0 Å for Ni and 1.6 Å for Si", "bare_work_function_eV": 5.04}, "film": {"formula": "NbAs", "space_group": "I4_1md", "lattice_lengths_A": [3.454, 3.454, 11.718], "face": "(001)", "cells_in_the_ending": 1, "outer_planes_before_relaxing": "Nb, As at 1.0 Å, Nb at 2.9 Å", "on_the_relaxed_bare_face": "each element's outermost atom lies at a depth of 0.0 Å for As and 1.0 Å for Nb", "note": "The lattice lengths are the unstrained crystal's, and the bare levels the strained film's.", "bare_work_function_eV": 4.47}, "fit": "1 cell of NbAs(001) on 1 of Ni₃Si(100), with [100] along [010], in 12.0 Å² and 24 atoms; the film is strained by +0.1% and +0.1% in the plane and +0.0% along its normal", "values": {"work_of_separation_J_per_m2": 4.2, "shortest_distance_across_A": 2.31, "contact_potential_eV": -0.57}, "standard_errors": {}, "definitions": {"work_of_separation_J_per_m2": "The energy to part the interface into two relaxed slabs, with the film still strained.", "shortest_distance_across_A": "The shortest distance between an atom of the substrate and one of the film.", "contact_potential_eV": "The film's work function less the substrate's, on the bare faces that join."}, "search": ["the learned potential PET-MAD, with D3's dispersion, relaxed 32 placings of 2 pairs of endings, and has a work of separation of 5.47 J/m² for the first joined cell, against its own bare slabs", "Ni₃Si ends, before relaxing and in one cell of its face, in Ni₂, NiSi at 1.7 Å", "NbAs ends, before relaxing and in one cell of its face, in Nb, As at 1.0 Å, Nb at 2.9 Å"], "other_endings": ["ranked 0.54 J/m² behind, before the first pair was started again, was the pair with Ni₃Si ending in NiSi, Ni₂ at 1.7 Å", "only the first pair of endings was started again, so the others' values aren't given"], "bonding": "shortest distance across 2.31 Å (As–Ni, the film's atom first); contacts within 1.17 times their covalent radii and 0.7 Å of both atoms' shortest: As–Ni 33.5 per nm² at 2.31–2.32 Å", "structure": {"cell_A": [[3.458, 0.0, 0.0], [0.0, 3.458, 0.0], [0.0, 0.0, 38.4]], "symbols": "Ni Si Ni Ni Ni Si Ni Ni Ni Si Ni Ni Ni Si Ni Ni As Nb As Nb As Nb As Nb", "substrate_atoms": 16, "positions_from_the_learned_potential_A": [[1.73, 1.73, 7.61], [0.0, 0.0, 7.75], [3.46, 1.73, 9.36], [1.73, 0.0, 9.36], [1.73, 1.73, 11.09], [0.0, 0.0, 11.1], [0.0, 1.73, 12.81], [1.73, 0.0, 12.81], [1.73, 1.73, 14.54], [0.0, 0.0, 14.54], [3.46, 1.73, 16.26], [1.73, 3.46, 16.26], [1.73, 1.73, 17.97], [3.46, 0.0, 18.02], [3.46, 1.73, 19.63], [1.73, 3.46, 19.63], [1.73, 1.72, 30.79], [0.01, 3.45, 29.87], [1.73, 3.45, 27.87], [0.0, 1.73, 26.9], [0.0, 3.46, 24.96], [1.73, 1.73, 24.0], [1.73, 1.73, 21.21], [0.0, 3.46, 22.21]], "relaxed_positions_A": [[1.73, 1.73, 7.61], [0.0, 0.0, 7.75], [3.46, 1.73, 9.36], [1.73, 0.0, 9.36], [1.73, 1.73, 11.09], [0.0, 0.0, 11.1], [0.0, 1.73, 12.81], [1.73, 0.0, 12.81], [1.73, 1.73, 14.54], [0.0, 0.0, 14.54], [3.46, 1.73, 16.27], [1.73, 3.46, 16.27], [1.73, 1.73, 17.96], [3.46, -0.0, 18.04], [3.46, 1.73, 19.72], [1.73, 3.46, 19.73], [1.73, 1.72, 30.82], [0.0, 3.45, 29.89], [1.73, 3.46, 27.89], [0.0, 1.73, 26.92], [0.0, 3.46, 24.99], [1.73, 1.73, 24.03], [1.73, 1.73, 21.27], [0.0, 3.46, 22.28]], "largest_force_eV_per_A": 0.059}, "notes_on_the_results": {"warnings": ["The joined cell has rearranged, moving an atom of Nb in NbAs by 2.1 Å, and another search could end elsewhere.", "Alone, the slab of NbAs has rearranged, moving an atom of Nb by 2.1 Å, much as in the joined cell. Its bare levels are that slab's, and the work is measured against it.", "The new slab is one more start, and not a search of the face's reconstructions, and the second joined cell is one more placing. A lower joined cell would have a higher work, and could have another line-up and dipole. The comparison with measurements had each search's own bare slabs and joined cell, so it doesn't test a work that is found this way.", "The pairs of endings were ranked before this one was started again, and another could come first if it were too. The standard errors don't allow for that, or for a tie between endings."]}, "run_times": ["structure search with the learned potential PET-MAD and D3 (24 atoms): 68 s on 16 vCPUs (AMD EPYC).", "r²SCAN+rVV10 relaxation of a slab in our DFT code, 5 runs (8 to 24 atoms): 21 to 151 s each on 16 vCPUs (AMD EPYC, Intel Xeon).", "r²SCAN+rVV10 single point of a slab in our DFT code, 5 runs (8 to 24 atoms): 22 to 89 s each on 16 vCPUs (Intel Xeon).", "r²SCAN+rVV10 single point of a slab in our DFT code, 5 runs (8 to 24 atoms): 13 to 160 s each on 8 vCPUs (AMD EPYC, Intel Xeon).", "r²SCAN+rVV10 relaxation of a slab in our DFT code, 2 runs (8 to 24 atoms): 24 to 202 s each on 8 vCPUs (AMD EPYC, Intel Xeon).", "search of a film's placings with the learned potential PET-MAD and D3 (24 atoms): 28 s on 16 vCPUs (AMD EPYC)."]}